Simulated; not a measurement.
{"formula": "TlVAsI6", "space_group": "P312", "property": "orbital make-up of the electronic states", "method": {"name": "r²SCAN+U+rVV10 (U = 1 eV on V), with Löwdin's projections of the states", "program": "our DFT code", "known_error": "In our tests on eleven compounds of Cr to Ni, VASP's U, which acts on other orbitals than our DFT code's, gave the d states 1 to 9 points more of the valence edge, in one made the lowest empty state another band's, and moved the d states' centre up by up to 0.4 eV and the anion's p down by up to 0.6 in the five where those were compared, while another choice of orbitals often changes a share by 10 to 60% of itself."}, "notes": ["Our DFT code projects the states on free atoms' orbitals, made orthogonal by Löwdin's method, and our own script averages over energy, so counts and shares are approximate.", "A shell's centre is the mean energy of the middle 80% of its filled states, over all its element's atoms, and its marks are the means around their 10% and 90% points. Its count includes its share of the bonds, so a formally empty shell has one too.", "Energies are from the valence-band top, and states are counted down to −17 eV. A shell may have gaps between its marks, so its centre is a mean and needn't be a level. Weight in a distant band can pull a mark far out, and the centre too.", "The U lowers the filled states of the shell that it acts on and raises the empty ones, so these figures depend on its size.", "The shares of the highest filled and the lowest empty state are means over any states that are degenerate with them. Those within 0.3 eV can differ, since a flatter band nearby can outweigh that state.", "The rest of the states lies in shells that aren't named, such as most elements' outer s, or in no orbital, as between the atoms. Most metals' empty p shells aren't projected on, so their neighbours' counts and shares take in part of that weight.", "These states are calculated without spin–orbit coupling, which would split I 5p and Tl 6p.", "The remaining notes are on the crystal's structure and ground state.", "In our tests on five chlorides and bromides, the gap in r²SCAN with a U was up to 1.5 eV too narrow.", "With spin–orbit coupling a gap in r²SCAN+U+rVV10 is usually too narrow, so it needn't be nearer the real one than the gap without.", "r²SCAN+U+rVV10 can choose the wrong magnetic order, or give one to a crystal that really has none."], "caution": "The crystal's structure or ground state is in some doubt; see the notes after the results.", "values": {"filled_shells": {"Tl 6s": {"electrons_per_atom": 2.0, "centre_eV": -4.43, "lower_mark_eV": -5.5, "upper_mark_eV": -0.9}, "Tl 6p": {"electrons_per_atom": 1.0, "centre_eV": null, "lower_mark_eV": null, "upper_mark_eV": -1.4}, "V 3d": {"electrons_per_atom": 3.7, "centre_eV": -0.83, "lower_mark_eV": -2.6, "upper_mark_eV": -0.1}, "As 4s": {"electrons_per_atom": 2.0, "centre_eV": -10.53, "lower_mark_eV": -13.7, "upper_mark_eV": -2.9}, "As 4p": {"electrons_per_atom": 2.7, "centre_eV": null, "lower_mark_eV": null, "upper_mark_eV": -2.4}, "I 5p": {"electrons_per_atom": 5.2, "centre_eV": -2.14, "lower_mark_eV": -4.2, "upper_mark_eV": -0.9}}, "shares_within_0.3_eV_of_the_valence_band_top_percent": {"V 3d": 69, "I 5p": 27, "Tl 6s": 1, "As 4s": 1, "As 4p": 1, "Tl 6p": 1, "the rest": 1}, "shares_within_0.3_eV_of_the_conduction_band_bottom_percent": {"As 4p": 46, "I 5p": 30, "Tl 6p": 13, "V 3d": 2, "the rest": 9}, "shares_of_the_highest_filled_state_percent": {"V 3d": 62, "I 5p": 31, "Tl 6s": 3, "As 4s": 2, "As 4p": 1, "the rest": 1}, "shares_of_the_lowest_empty_state_percent": {"As 4p": 47, "I 5p": 27, "Tl 6p": 14, "V 3d": 1, "the rest": 10}}, "structure": {"cell": {"a": 7.361, "c": 7.405}, "sites": [["Tl", "1a", 0, 0, 0], ["V", "1d", "1/3", "2/3", 0.5], ["As", "1f", "2/3", "1/3", 0.5], ["I", "6l", 0.0021, 0.3688, 0.7229]], "relaxed_in": "r²SCAN+U+rVV10 (U = 1 eV on V)", "starting_structure": "a calculated one from the Alexandria database"}, "ground_state": {"method": "r²SCAN+U+rVV10", "program": "our DFT code", "energy_above_hull_meV_per_atom": 49, "magnetic_order": "antiferromagnetic"}, "notes_on_the_results": {"notes": ["Part of Tl 6p lies far down, among the s bands, which pull its lower mark down to −12.7 eV, and can pull its centre too, which comes out at −4.39 eV, so neither is given as a value.", "Part of As 4p lies far down, among the s bands, which pull its lower mark down to −10.0 eV, and can pull its centre too, which comes out at −4.41 eV, so neither is given as a value.", "The remaining notes are on the crystal's structure and ground state.", "The spins lie 7.4 Å or more apart and hardly couple, so they would be paramagnetic at all but the lowest temperatures.", "The ground state's band edges weren't searched for again with spin–orbit coupling, so its gap with that may be too wide."]}, "run_times": {"this_property": ["Our DFT code, r²SCAN+U+rVV10 single point with density of states (18 atoms, 4×4×4 k-mesh, 9×9×9 k-mesh for the density of states, spin-polarised): 9.4 min on 16 vCPUs (Intel Xeon)."]}}